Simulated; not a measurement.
{"formula": "Gd2W2O9", "space_group": "Cmcm", "property": "magnetic ground state among collinear orders", "method": {"name": "r²SCAN", "program": "dft", "known_error": "On compounds whose moments are Gd's in our tests, it told rightly whether a magnet has a net moment or is an antiferromagnet in 74 of 88, and gave a net moment to 14 of the 68 antiferromagnets. Its competing phases and elements may have used any of our builds. Put on one zero, their energies agreed within 0.13 meV per atom in nine of ten, but about one magnetic run in fifty ended in another state."}, "notes": ["The moments are spins alone, and a site's is that within a sphere whose radius is about 0.4 of its atom's shortest bond.", "A label such as Gd1 counts that element's sites, in the structure's order.", "The values with spin–orbit coupling rest on a further run, with no atom moved and the spins started along c. All the others leave it out.", "The gap in r²SCAN is typically 20 to 30% too narrow, by our tests.", "With spin–orbit coupling a gap in r²SCAN is usually too narrow, so it needn't be nearer the real one than the gap without."], "caution": "Some of these results are doubtful; see the notes after them.", "values": {"magnetic_order": "antiferromagnetic", "kind_of_order_is_decided_in_this_method": false, "net_moment_μB_per_formula_unit": 0.0, "site_moments_μB": {"Gd1": [6.84, -6.84], "Gd2": [6.77, -6.77]}, "with_spin_orbit": {"sizes_of_spin_moments_μB": {"Gd": 6.78}}, "without_it_on_the_same_k_points": {"sizes_of_spin_moments_μB": {"Gd": 6.8}}, "list_of_orders": [{"order": "the ground state's order (spins opposed in all of the Gd1–Gd1 pairs at 3.57 Å, none of the Gd2–Gd2 pairs at 4.42 Å, all at 4.90 Å and all of the Gd1–Gd1 pairs at 5.95 Å)", "energy_meV_per_magnetic_atom": -1.0}, {"order": "spins opposed in all of the Gd1–Gd1 pairs at 3.57 Å, none of the Gd2–Gd2 pairs at 4.42 Å, none at 4.90 Å and all of the Gd1–Gd1 pairs at 5.95 Å", "energy_meV_per_magnetic_atom": -1.0}, {"order": "spins opposed in all of the Gd1–Gd1 pairs at 3.57 Å, none of the Gd2–Gd2 pairs at 4.42 Å, all at 4.90 Å and none of the Gd1–Gd1 pairs at 5.95 Å", "energy_meV_per_magnetic_atom": -1.0}, {"order": "parallel spins", "energy_meV_per_magnetic_atom": 0}]}, "structure": {"cell": {"a": 15.49, "b": 11.803, "c": 7.144}, "sites": [["Gd", "8e", 0.2738, 0, 0], ["Gd", "8g", 0.1426, 0.2308, 0.25], ["W", "4a", 0, 0, 0], ["W", "4c", 0, 0.4529, 0.25], ["W", "8g", 0.1227, 0.7718, 0.25], ["O", "4b", 0, 0.5, 0], ["O", "4c", 0, 0.0581, 0.25], ["O", "4c", 0, 0.302, 0.25], ["O", "4c", 0, 0.7316, 0.25], ["O", "8g", 0.1192, 0.4692, 0.25], ["O", "8g", 0.2124, 0.0795, 0.25], ["O", "8g", 0.2317, 0.8439, 0.25], ["O", "16h", 0.0861, 0.1084, 0.5604], ["O", "16h", 0.1476, 0.3173, 0.5496]], "relaxed_in": "r²SCAN", "starting_structure": "a calculated one from the Materials Project"}, "ground_state": {"method": "r²SCAN", "program": "dft", "energy_above_hull_meV_per_atom": 58}, "notes_on_the_results": {"notes": ["By their coarse meshes of k-points, the list's energies can be several meV off.", "The crystal's relaxation began in space group C222_1 with 52 atoms in the primitive cell, and ended within 0.03 Å of the higher symmetry of space group Cmcm.", "Another structure of this formula, one from the Materials Project in space group P2_1/c, lies 58 meV per atom below the crystal.", "The magnetic order is undecided, since the lowest states are too close to rank with confidence. One of them has a net moment of 3.5 μB per formula unit, and the values are for another. Spins are opposed in all of the Gd1–Gd1 pairs at 3.57 Å and in half of the Gd1–Gd2 pairs at 3.84 Å.", "This is the lowest state found from 42 collinear starts. The list's distances and energies, per Gd, are from rougher runs with fewer k-points, on the structure relaxed from parallel spins. With the two compared states relaxed and with the full k-points, this state lies 1.0 meV per Gd below parallel spins. In the rougher runs, an opposed order at −1.0 meV per Gd has a gap in r²SCAN that is 0.15 eV wider than parallel spins'. The list leaves out further states, from −1.0 up.", "The ground state's band edges weren't searched for again with spin–orbit coupling, so its gap with that may be too wide."]}}